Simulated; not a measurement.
{"material": "amorphous La₁O₁.₂₉N₀.₁₄ on 4H-SiC", "family": "amorphous insulators on GaN and silicon carbide", "design": {"channel": "4H-SiC", "host": "La", "guest": "La", "share": 0.1, "nitrogen": 0.1}, "what": "one periodic stack of partly crystallised La₁O₁.₂₉N₀.₁₄ and 4H-SiC(0001), with two interfaces", "formula": "La34C120H24N6O54Si120", "method": "Quenched from the melt with the learned potential PET-MAD, and partly relaxed in r²SCAN with the channel's inner planes held. The barriers use this stack's line-up, HSE06 edges for the channel, and dielectric-dependent PBE0 edges for the vibrating glass. The channel is two mirrored halves, whose backs are capped with hydrogen and face each other across a gap.", "check_against_measurements": {"summary": "Barriers for holes were compared with 18 photoemission values from three groups, mostly of simple oxides on GaN. A change of insulator within one group's values was 0.63 eV off, against 1.03 eV for predicting no change, but among the metal oxides alone it was hardly better than predicting no change. Barriers for electrons failed the same check (1.6 eV off, no better than no change), and oxynitrides, the interface's own dipole and the other properties are unchecked.", "properties": {"barrier for holes": {"bar": "missed, with an error in a change of 0.63 eV, where 0.5 was allowed and predicting no change gives 1.03", "least_change_taken_as_resolved": "0.65 eV"}}, "failed": {"barrier for electrons": "an error in a change of 1.63 eV, against a bar of 0.50 and 1.60 for predicting no change"}}, "known_limit": "Against 12 measured cases on GaN and SiC, ten of this method's conduction edges were within about 0.8 eV, as often high as low. MgO's was about 3 eV too low, and that of an oxide of Al and Ti 1.5 eV too high. So a change in the barrier for electrons between insulators was no better than predicting none.", "caveats": ["By our own rule, a cell is partly crystallised if its cations' strongest Bragg peak is over half a perfect crystal's. Glassy ones have 0.15 to 0.4 of it, and some lie between.", "The hybrid's gaps of these glasses can miss those of real films by about 2 eV either way. Silica's is 9.9 eV against a measured 8.9 (Afanas'ev and Stesmans, 2000), and MgO's barriers on GaN are 2.3 eV for holes and 0.1 for electrons, against a measured 1.2 and 2.8 (Supardan and colleagues, 2019)."], "quench_ps": 14.1, "partly_crystallised": true, "strongest_bragg_peak_of_the_cations": 0.671, "barriers_ev": {"electrons": 0.182, "holes": 0.598}, "r2scan_gap_at_one_k_point_ev": 1.039, "largest_force_left_ev_angstrom": 0.256, "structure_from_learned_potential": {"lattice_angstrom": [[9.228, 5.328, 0.0], [-9.228, 5.328, 0.0], [0.0, 0.0, 46.374]], "sites_fractional": [["Si", 0.9936, 0.4988, 0.5934], ["Si", 0.1751, 0.8374, 0.5947], ["Si", 0.994, 0.9988, 0.5947], ["Si", 0.1634, 0.341, 0.591], ["Si", 0.3336, 0.6673, 0.5819], ["Si", 0.3276, 0.1717, 0.5915], ["Si", 0.4945, 0.498, 0.5902], ["Si", 0.6609, 0.8227, 0.5913], ["Si", 0.5056, 0.9993, 0.5918], ["Si", 0.6594, 0.3307, 0.5927], ["Si", 0.8301, 0.6635, 0.5912], ["Si", 0.8315, 0.1665, 0.5913], ["C", 0.1645, 0.6665, 0.5782], ["C", 0.3368, 0.0042, 0.5793], ["C", 0.1598, 0.1683, 0.5786], ["C", 0.3314, 0.4994, 0.5755], ["C", 0.5015, 0.834, 0.5764], ["C", 0.4963, 0.3326, 0.5774], ["C", 0.6641, 0.6622, 0.5767], ["C", 0.8278, 0.9954, 0.5787], ["C", 0.6656, 0.1676, 0.5778], ["C", 0.8285, 0.4967, 0.5782], ["C", 0.0023, 0.8339, 0.5799], ["C", 0.9962, 0.335, 0.5776], ["Si", 0.165, 0.6667, 0.5365], ["Si", 0.3338, 0.0011, 0.5377], ["Si", 0.1646, 0.1663, 0.5374], ["Si", 0.3329, 0.4989, 0.5352], ["Si", 0.5013, 0.8345, 0.5356], ["Si", 0.4999, 0.333, 0.5368], ["Si", 0.6669, 0.666, 0.5365], ["Si", 0.833, 0.9991, 0.5375], ["Si", 0.6664, 0.1674, 0.5371], ["Si", 0.8322, 0.4987, 0.5373], ["Si", 0.001, 0.8342, 0.5381], ["Si", 0.9988, 0.3334, 0.537], ["C", 0.1667, 0.5, 0.5232], ["C", 0.3333, 0.8333, 0.5232], ["C", 0.1667, 1.0, 0.5232], ["C", 0.3333, 0.3333, 0.5232], ["C", 0.5, 0.6667, 0.5232], ["C", 0.5, 0.1667, 0.5232], ["C", 0.6667, 0.5, 0.5232], ["C", 0.8333, 0.8333, 0.5232], ["C", 0.6667, 1.0, 0.5232], ["C", 0.8333, 0.3333, 0.5232], ["C", 0.0, 0.6667, 0.5232], ["C", 0.0, 0.1667, 0.5232], ["Si", 0.1667, 0.5, 0.4824], ["Si", 0.3333, 0.8333, 0.4824], ["Si", 0.1667, 1.0, 0.4824], ["Si", 0.3333, 0.3333, 0.4824], ["Si", 0.5, 0.6667, 0.4824], ["Si", 0.5, 0.1667, 0.4824], ["Si", 0.6667, 0.5, 0.4824], ["Si", 0.8333, 0.8333, 0.4824], ["Si", 0.6667, 1.0, 0.4824], ["Si", 0.8333, 0.3333, 0.4824], ["Si", 0.0, 0.6667, 0.4824], ["Si", 0.0, 0.1667, 0.4824], ["C", 0.1667, 0.6667, 0.4688], ["C", 0.3333, 0.0, 0.4688], ["C", 0.1667, 0.1667, 0.4688], ["C", 0.3333, 0.5, 0.4688], ["C", 0.5, 0.8333, 0.4688], ["C", 0.5, 0.3333, 0.4688], ["C", 0.6667, 0.6667, 0.4688], ["C", 0.8333, 0.0, 0.4688], ["C", 0.6667, 0.1667, 0.4688], ["C", 0.8333, 0.5, 0.4688], ["C", 0.0, 0.8333, 0.4688], ["C", 0.0, 0.3333, 0.4688], ["Si", 0.1667, 0.6667, 0.428], ["Si", 0.3333, 0.0, 0.428], ["Si", 0.1667, 0.1667, 0.428], ["Si", 0.3333, 0.5, 0.428], ["Si", 0.5, 0.8333, 0.428], ["Si", 0.5, 0.3333, 0.428], ["Si", 0.6667, 0.6667, 0.428], ["Si", 0.8333, 0.0, 0.428], ["Si", 0.6667, 0.1667, 0.428], ["Si", 0.8333, 0.5, 0.428], ["Si", 0.0, 0.8333, 0.428], ["Si", 0.0, 0.3333, 0.428], ["C", 1.0, 0.5, 0.4146], ["C", 0.1667, 0.8333, 0.4146], ["C", 0.0, 0.0, 0.4146], ["C", 0.1667, 0.3333, 0.4146], ["C", 0.3333, 0.6667, 0.4146], ["C", 0.3333, 0.1667, 0.4146], ["C", 0.5, 0.5, 0.4146], ["C", 0.6667, 0.8333, 0.4146], ["C", 0.5, 1.0, 0.4146], ["C", 0.6667, 0.3333, 0.4146], ["C", 0.8333, 0.6667, 0.4146], ["C", 0.8333, 0.1667, 0.4146], ["Si", 1.0, 0.5, 0.3738], ["Si", 0.1667, 0.8333, 0.3738], ["Si", 0.0, 0.0, 0.3738], ["Si", 0.1667, 0.3333, 0.3738], ["Si", 0.3333, 0.6667, 0.3738], ["Si", 0.3333, 0.1667, 0.3738], ["Si", 0.5, 0.5, 0.3738], ["Si", 0.6667, 0.8333, 0.3738], ["Si", 0.5, 1.0, 0.3738], ["Si", 0.6667, 0.3333, 0.3738], ["Si", 0.8333, 0.6667, 0.3738], ["Si", 0.8333, 0.1667, 0.3738], ["C", 0.1667, 0.6667, 0.3602], ["C", 0.3333, 0.0, 0.3602], ["C", 0.1667, 0.1667, 0.3602], ["C", 0.3333, 0.5, 0.3602], ["C", 0.5, 0.8333, 0.3602], ["C", 0.5, 0.3333, 0.3602], ["C", 0.6667, 0.6667, 0.3602], ["C", 0.8333, 0.0, 0.3602], ["C", 0.6667, 0.1667, 0.3602], ["C", 0.8333, 0.5, 0.3602], ["C", 0.0, 0.8333, 0.3602], ["C", 0.0, 0.3333, 0.3602], ["H", 0.1667, 0.6667, 0.3371], ["H", 0.3333, 0.0, 0.3371], ["H", 0.1667, 0.1667, 0.3371], ["H", 0.3333, 0.5, 0.3371], ["H", 0.5, 0.8333, 0.3371], ["H", 0.5, 0.3333, 0.3371], ["H", 0.6667, 0.6667, 0.3371], ["H", 0.8333, 0.0, 0.3371], ["H", 0.6667, 0.1667, 0.3371], ["H", 0.8333, 0.5, 0.3371], ["H", 0.0, 0.8333, 0.3371], ["H", 0.0, 0.3333, 0.3371], ["Si", 0.0028, 0.5017, 0.9984], ["Si", 0.17, 0.8353, 0.998], ["Si", 0.0024, 0.003, 0.9984], ["Si", 0.1732, 0.3392, 0.0013], ["Si", 0.3391, 0.6699, 0.999], ["Si", 0.3333, 0.1717, 0.9997], ["Si", 0.5032, 0.5013, 0.0062], ["Si", 0.6703, 0.8341, 0.0002], ["Si", 0.5023, 0.0038, 0.9993], ["Si", 0.6644, 0.333, 0.9997], ["Si", 0.833, 0.6624, 0.9992], ["Si", 0.8349, 0.1692, 0.9977], ["C", 0.1703, 0.6685, 0.0123], ["C", 0.3342, 0.003, 0.0128], ["C", 0.1668, 0.1684, 0.0138], ["C", 0.337, 0.5055, 0.0152], ["C", 0.5029, 0.836, 0.0131], ["C", 0.5002, 0.3325, 0.015], ["C", 0.6717, 0.6692, 0.0147], ["C", 0.8358, 0.0031, 0.0127], ["C", 0.6692, 0.1686, 0.0131], ["C", 0.8347, 0.4986, 0.0132], ["C", 0.001, 0.8335, 0.012], ["C", 0.0018, 0.335, 0.0127], ["Si", 0.1673, 0.6671, 0.0535], ["Si", 0.3332, 0.0003, 0.0537], ["Si", 0.1661, 0.1663, 0.0542], ["Si", 0.3339, 0.5012, 0.0553], ["Si", 0.5002, 0.834, 0.0539], ["Si", 0.4999, 0.3328, 0.0552], ["Si", 0.6677, 0.6672, 0.055], ["Si", 0.834, 0.0011, 0.0537], ["Si", 0.6675, 0.1669, 0.0538], ["Si", 0.8339, 0.4997, 0.0539], ["Si", 0.0004, 0.8334, 0.0534], ["Si", 0.9995, 0.3333, 0.0537], ["C", 0.1667, 0.5, 0.0678], ["C", 0.3333, 0.8333, 0.0678], ["C", 0.1667, 1.0, 0.0678], ["C", 0.3333, 0.3333, 0.0678], ["C", 0.5, 0.6667, 0.0678], ["C", 0.5, 0.1667, 0.0678], ["C", 0.6667, 0.5, 0.0678], ["C", 0.8333, 0.8333, 0.0678], ["C", 0.6667, 1.0, 0.0678], ["C", 0.8333, 0.3333, 0.0678], ["C", 0.0, 0.6667, 0.0678], ["C", 0.0, 0.1667, 0.0678], ["Si", 0.1667, 0.5, 0.1086], ["Si", 0.3333, 0.8333, 0.1086], ["Si", 0.1667, 1.0, 0.1086], ["Si", 0.3333, 0.3333, 0.1086], ["Si", 0.5, 0.6667, 0.1086], ["Si", 0.5, 0.1667, 0.1086], ["Si", 0.6667, 0.5, 0.1086], ["Si", 0.8333, 0.8333, 0.1086], ["Si", 0.6667, 1.0, 0.1086], ["Si", 0.8333, 0.3333, 0.1086], ["Si", 0.0, 0.6667, 0.1086], ["Si", 0.0, 0.1667, 0.1086], ["C", 0.1667, 0.6667, 0.1222], ["C", 0.3333, 0.0, 0.1222], ["C", 0.1667, 0.1667, 0.1222], ["C", 0.3333, 0.5, 0.1222], ["C", 0.5, 0.8333, 0.1222], ["C", 0.5, 0.3333, 0.1222], ["C", 0.6667, 0.6667, 0.1222], ["C", 0.8333, 0.0, 0.1222], ["C", 0.6667, 0.1667, 0.1222], ["C", 0.8333, 0.5, 0.1222], ["C", 0.0, 0.8333, 0.1222], ["C", 0.0, 0.3333, 0.1222], ["Si", 0.1667, 0.6667, 0.1629], ["Si", 0.3333, 0.0, 0.1629], ["Si", 0.1667, 0.1667, 0.1629], ["Si", 0.3333, 0.5, 0.1629], ["Si", 0.5, 0.8333, 0.1629], ["Si", 0.5, 0.3333, 0.1629], ["Si", 0.6667, 0.6667, 0.1629], ["Si", 0.8333, 0.0, 0.1629], ["Si", 0.6667, 0.1667, 0.1629], ["Si", 0.8333, 0.5, 0.1629], ["Si", 0.0, 0.8333, 0.1629], ["Si", 0.0, 0.3333, 0.1629], ["C", 1.0, 0.5, 0.1763], ["C", 0.1667, 0.8333, 0.1763], ["C", 0.0, 0.0, 0.1763], ["C", 0.1667, 0.3333, 0.1763], ["C", 0.3333, 0.6667, 0.1763], ["C", 0.3333, 0.1667, 0.1763], ["C", 0.5, 0.5, 0.1763], ["C", 0.6667, 0.8333, 0.1763], ["C", 0.5, 1.0, 0.1763], ["C", 0.6667, 0.3333, 0.1763], ["C", 0.8333, 0.6667, 0.1763], ["C", 0.8333, 0.1667, 0.1763], ["Si", 1.0, 0.5, 0.2172], ["Si", 0.1667, 0.8333, 0.2172], ["Si", 0.0, 0.0, 0.2172], ["Si", 0.1667, 0.3333, 0.2172], ["Si", 0.3333, 0.6667, 0.2172], ["Si", 0.3333, 0.1667, 0.2172], ["Si", 0.5, 0.5, 0.2172], ["Si", 0.6667, 0.8333, 0.2172], ["Si", 0.5, 1.0, 0.2172], ["Si", 0.6667, 0.3333, 0.2172], ["Si", 0.8333, 0.6667, 0.2172], ["Si", 0.8333, 0.1667, 0.2172], ["C", 0.1667, 0.6667, 0.2308], ["C", 0.3333, 0.0, 0.2308], ["C", 0.1667, 0.1667, 0.2308], ["C", 0.3333, 0.5, 0.2308], ["C", 0.5, 0.8333, 0.2308], ["C", 0.5, 0.3333, 0.2308], ["C", 0.6667, 0.6667, 0.2308], ["C", 0.8333, 0.0, 0.2308], ["C", 0.6667, 0.1667, 0.2308], ["C", 0.8333, 0.5, 0.2308], ["C", 0.0, 0.8333, 0.2308], ["C", 0.0, 0.3333, 0.2308], ["H", 0.1667, 0.6667, 0.2539], ["H", 0.3333, 0.0, 0.2539], ["H", 0.1667, 0.1667, 0.2539], ["H", 0.3333, 0.5, 0.2539], ["H", 0.5, 0.8333, 0.2539], ["H", 0.5, 0.3333, 0.2539], ["H", 0.6667, 0.6667, 0.2539], ["H", 0.8333, 0.0, 0.2539], ["H", 0.6667, 0.1667, 0.2539], ["H", 0.8333, 0.5, 0.2539], ["H", 0.0, 0.8333, 0.2539], ["H", 0.0, 0.3333, 0.2539], ["La", 0.6263, 0.5536, 0.6594], ["La", 0.8399, 0.1608, 0.867], ["O", 0.7702, 0.4777, 0.6935], ["O", 0.1796, 0.031, 0.6849], ["O", 0.3357, 0.1885, 0.965], ["La", 0.23, 0.6315, 0.6467], ["O", 0.6647, 0.9369, 0.709], ["O", 0.4413, 0.9125, 0.8095], ["La", 0.867, 0.1607, 0.7314], ["La", 0.8322, 0.3396, 0.6594], ["N", 0.2032, 0.838, 0.6313], ["La", 0.5018, 0.4883, 0.8008], ["La", 0.3421, 0.0446, 0.7972], ["O", 0.4727, 0.7204, 0.7488], ["O", 0.6344, 0.7911, 0.6258], ["O", 0.6443, 0.3301, 0.9653], ["La", 0.9957, 0.6452, 0.8614], ["O", 0.8321, 0.1703, 0.6263], ["La", 0.2576, 0.4521, 0.862], ["O", 0.3643, 0.0974, 0.7473], ["La", 0.1277, 0.0355, 0.7345], ["La", 0.0026, 0.815, 0.6571], ["O", 0.8159, 0.6462, 0.9644], ["O", 0.6649, 0.1765, 0.8983], ["La", 0.8013, 0.3819, 0.9288], ["La", 0.7659, 0.3496, 0.79], ["O", 0.189, 0.8709, 0.8375], ["O", 0.222, 0.6505, 0.8732], ["O", 0.644, 0.3222, 0.6284], ["O", 0.1754, 0.3783, 0.6255], ["La", 0.3442, 0.0407, 0.9311], ["O", 0.5314, 0.2711, 0.8146], ["O", 0.6716, 0.8195, 0.9656], ["O", 0.3507, 0.6625, 0.9637], ["La", 0.9184, 0.7868, 0.797], ["O", 0.817, 0.6554, 0.6263], ["La", 0.6374, 0.9529, 0.9298], ["La", 0.6874, 0.7477, 0.7306], ["La", 0.567, 0.3247, 0.865], ["O", 0.4009, 0.8666, 0.9127], ["O", 0.1171, 0.0423, 0.803], ["La", 0.0696, 0.2308, 0.7963], ["O", 0.1768, 0.8362, 0.9627], ["N", 0.9999, 0.5121, 0.6301], ["O", 0.8868, 0.0191, 0.9029], ["La", 0.4697, 0.938, 0.7288], ["O", 0.9294, 0.1927, 0.6829], ["O", 0.5559, 0.1383, 0.6949], ["O", 0.4781, 0.4826, 0.706], ["O", 0.2025, 0.3639, 0.9672], ["La", 0.1203, 0.0206, 0.8613], ["La", 0.4628, 0.5323, 0.942], ["N", 0.4947, 0.4875, 0.8517], ["O", 0.0763, 0.2132, 0.8516], ["La", 0.7407, 0.9664, 0.6588], ["N", 0.1858, 0.616, 0.6975], ["O", 0.3601, 0.109, 0.8795], ["O", 0.6222, 0.7181, 0.9127], ["O", 0.64, 0.9277, 0.8535], ["O", 0.6766, 0.7308, 0.8079], ["La", 0.9795, 0.593, 0.7244], ["La", 0.6745, 0.7279, 0.8634], ["O", 0.7852, 0.7784, 0.684], ["O", 0.0918, 0.8275, 0.9037], ["O", 0.8338, 0.192, 0.8149], ["La", 0.1861, 0.6633, 0.9275], ["O", 0.525, 0.9871, 0.6267], ["O", 0.9911, 0.3733, 0.9016], ["O", 0.9224, 0.3939, 0.7504], ["La", 0.3936, 0.8898, 0.8614], ["La", 0.6572, 0.9429, 0.7985], ["O", 0.0056, 0.5046, 0.9632], ["O", 0.6433, 0.0999, 0.7603], ["O", 0.9102, 0.8115, 0.85], ["O", 0.269, 0.4377, 0.8083], ["O", 0.678, 0.4945, 0.7606], ["La", 0.5591, 0.3267, 0.7239], ["O", 0.4702, 0.4916, 0.6245], ["O", 0.3182, 0.1843, 0.6267], ["La", 0.8898, 0.8152, 0.9295], ["O", 0.8542, 0.9498, 0.7595], ["N", 0.1267, 0.2533, 0.7438], ["La", 0.058, 0.2324, 0.931], ["O", 0.5042, 0.0071, 0.9643], ["O", 0.876, 0.5556, 0.8178], ["La", 0.1366, 0.205, 0.6581], ["O", 0.2924, 0.3984, 0.9098], ["La", 0.4024, 0.068, 0.654], ["O", 0.0361, 0.7938, 0.7525], ["N", 0.9841, 0.9982, 0.6321], ["O", 0.0052, 0.009, 0.9632], ["O", 0.7753, 0.5231, 0.8905], ["La", 0.282, 0.4998, 0.7281], ["O", 0.8357, 0.1726, 0.9622]]}, "structure_after_r2scan": {"lattice_angstrom": [[9.228, 5.328, 0.0], [-9.228, 5.328, 0.0], [0.0, 0.0, 46.374]], "sites_fractional": [["Si", 0.9948, 0.4976, 0.5933], ["Si", 0.1772, 0.8361, 0.5941], ["Si", 0.9959, 0.9982, 0.5947], ["Si", 0.1633, 0.338, 0.5908], ["Si", 0.3335, 0.6663, 0.5807], ["Si", 0.3306, 0.1709, 0.5914], ["Si", 0.4961, 0.4986, 0.5904], ["Si", 0.6613, 0.8228, 0.5909], ["Si", 0.5064, 0.9995, 0.5912], ["Si", 0.6616, 0.3311, 0.5922], ["Si", 0.8308, 0.6632, 0.5908], ["Si", 0.8318, 0.1645, 0.5906], ["C", 0.1647, 0.6652, 0.5778], ["C", 0.3376, 0.0037, 0.5788], ["C", 0.1622, 0.1674, 0.5786], ["C", 0.3318, 0.4987, 0.5757], ["C", 0.5009, 0.8329, 0.5761], ["C", 0.4978, 0.3331, 0.5774], ["C", 0.6649, 0.6624, 0.5766], ["C", 0.8292, 0.9947, 0.5784], ["C", 0.6668, 0.1675, 0.5774], ["C", 0.8302, 0.4969, 0.578], ["C", 0.0033, 0.8332, 0.5798], ["C", 0.9969, 0.3334, 0.5774], ["Si", 0.1649, 0.6661, 0.5361], ["Si", 0.334, 0.0013, 0.5376], ["Si", 0.1647, 0.166, 0.5375], ["Si", 0.333, 0.4987, 0.5352], ["Si", 0.5012, 0.8344, 0.5354], ["Si", 0.5003, 0.3333, 0.5369], ["Si", 0.667, 0.6658, 0.5365], ["Si", 0.8333, 0.9986, 0.5374], ["Si", 0.6665, 0.1676, 0.537], ["Si", 0.8324, 0.4984, 0.5373], ["Si", 0.0013, 0.8342, 0.5381], ["Si", 0.9987, 0.333, 0.537], ["C", 0.1667, 0.5, 0.5232], ["C", 0.3333, 0.8333, 0.5232], ["C", 0.1667, 1.0, 0.5232], ["C", 0.3333, 0.3333, 0.5232], ["C", 0.5, 0.6667, 0.5232], ["C", 0.5, 0.1667, 0.5232], ["C", 0.6667, 0.5, 0.5232], ["C", 0.8333, 0.8333, 0.5232], ["C", 0.6667, 1.0, 0.5232], ["C", 0.8333, 0.3333, 0.5232], ["C", 0.0, 0.6667, 0.5232], ["C", 0.0, 0.1667, 0.5232], ["Si", 0.1667, 0.5, 0.4824], ["Si", 0.3333, 0.8333, 0.4824], ["Si", 0.1667, 1.0, 0.4824], ["Si", 0.3333, 0.3333, 0.4824], ["Si", 0.5, 0.6667, 0.4824], ["Si", 0.5, 0.1667, 0.4824], ["Si", 0.6667, 0.5, 0.4824], ["Si", 0.8333, 0.8333, 0.4824], ["Si", 0.6667, 1.0, 0.4824], ["Si", 0.8333, 0.3333, 0.4824], ["Si", 0.0, 0.6667, 0.4824], ["Si", 0.0, 0.1667, 0.4824], ["C", 0.1667, 0.6667, 0.4688], ["C", 0.3333, 0.0, 0.4688], ["C", 0.1667, 0.1667, 0.4688], ["C", 0.3333, 0.5, 0.4688], ["C", 0.5, 0.8333, 0.4688], ["C", 0.5, 0.3333, 0.4688], ["C", 0.6667, 0.6667, 0.4688], ["C", 0.8333, 0.0, 0.4688], ["C", 0.6667, 0.1667, 0.4688], ["C", 0.8333, 0.5, 0.4688], ["C", 0.0, 0.8333, 0.4688], ["C", 0.0, 0.3333, 0.4688], ["Si", 0.1667, 0.6667, 0.428], ["Si", 0.3333, 0.0, 0.428], ["Si", 0.1667, 0.1667, 0.428], ["Si", 0.3333, 0.5, 0.428], ["Si", 0.5, 0.8333, 0.428], ["Si", 0.5, 0.3333, 0.428], ["Si", 0.6667, 0.6667, 0.428], ["Si", 0.8333, 0.0, 0.428], ["Si", 0.6667, 0.1667, 0.428], ["Si", 0.8333, 0.5, 0.428], ["Si", 0.0, 0.8333, 0.428], ["Si", 0.0, 0.3333, 0.428], ["C", 1.0, 0.5, 0.4146], ["C", 0.1667, 0.8333, 0.4146], ["C", 0.0, 0.0, 0.4146], ["C", 0.1667, 0.3333, 0.4146], ["C", 0.3333, 0.6667, 0.4146], ["C", 0.3333, 0.1667, 0.4146], ["C", 0.5, 0.5, 0.4146], ["C", 0.6667, 0.8333, 0.4146], ["C", 0.5, 1.0, 0.4146], ["C", 0.6667, 0.3333, 0.4146], ["C", 0.8333, 0.6667, 0.4146], ["C", 0.8333, 0.1667, 0.4146], ["Si", 1.0, 0.5, 0.3738], ["Si", 0.1667, 0.8333, 0.3738], ["Si", 0.0, 0.0, 0.3738], ["Si", 0.1667, 0.3333, 0.3738], ["Si", 0.3333, 0.6667, 0.3738], ["Si", 0.3333, 0.1667, 0.3738], ["Si", 0.5, 0.5, 0.3738], ["Si", 0.6667, 0.8333, 0.3738], ["Si", 0.5, 1.0, 0.3738], ["Si", 0.6667, 0.3333, 0.3738], ["Si", 0.8333, 0.6667, 0.3738], ["Si", 0.8333, 0.1667, 0.3738], ["C", 0.1667, 0.6667, 0.3602], ["C", 0.3333, 0.0, 0.3602], ["C", 0.1667, 0.1667, 0.3602], ["C", 0.3333, 0.5, 0.3602], ["C", 0.5, 0.8333, 0.3602], ["C", 0.5, 0.3333, 0.3602], ["C", 0.6667, 0.6667, 0.3602], ["C", 0.8333, 0.0, 0.3602], ["C", 0.6667, 0.1667, 0.3602], ["C", 0.8333, 0.5, 0.3602], ["C", 0.0, 0.8333, 0.3602], ["C", 0.0, 0.3333, 0.3602], ["H", 0.1667, 0.6667, 0.3371], ["H", 0.3333, 0.0, 0.3371], ["H", 0.1667, 0.1667, 0.3371], ["H", 0.3333, 0.5, 0.3371], ["H", 0.5, 0.8333, 0.3371], ["H", 0.5, 0.3333, 0.3371], ["H", 0.6667, 0.6667, 0.3371], ["H", 0.8333, 0.0, 0.3371], ["H", 0.6667, 0.1667, 0.3371], ["H", 0.8333, 0.5, 0.3371], ["H", 0.0, 0.8333, 0.3371], ["H", 0.0, 0.3333, 0.3371], ["Si", 0.0029, 0.5017, 0.9981], ["Si", 0.1659, 0.8324, 0.9978], ["Si", 0.9997, 0.0008, 0.9989], ["Si", 0.1659, 0.3356, 0.0012], ["Si", 0.3409, 0.6692, 0.9997], ["Si", 0.3282, 0.1675, 0.9981], ["Si", 0.4982, 0.4974, 0.0115], ["Si", 0.667, 0.8335, 0.0012], ["Si", 0.5027, 0.0012, 0.9992], ["Si", 0.6652, 0.3323, 0.9986], ["Si", 0.8287, 0.6593, 0.9996], ["Si", 0.8337, 0.1671, 0.9977], ["C", 0.1704, 0.6676, 0.0121], ["C", 0.3329, 0.0013, 0.0119], ["C", 0.165, 0.1671, 0.0134], ["C", 0.3329, 0.5008, 0.0154], ["C", 0.5019, 0.8353, 0.0141], ["C", 0.498, 0.33, 0.0137], ["C", 0.6665, 0.6657, 0.0149], ["C", 0.834, 0.0011, 0.0129], ["C", 0.6678, 0.1678, 0.0127], ["C", 0.8338, 0.4976, 0.0129], ["C", 0.9975, 0.8309, 0.0121], ["C", 0.9983, 0.3337, 0.013], ["Si", 0.1674, 0.6673, 0.0533], ["Si", 0.3327, 0.9998, 0.0532], ["Si", 0.1655, 0.1656, 0.0539], ["Si", 0.3321, 0.5003, 0.0559], ["Si", 0.5, 0.8344, 0.0543], ["Si", 0.4995, 0.3311, 0.0552], ["Si", 0.6677, 0.6675, 0.0558], ["Si", 0.8336, 0.0012, 0.0537], ["Si", 0.6679, 0.1671, 0.0535], ["Si", 0.8343, 0.4992, 0.0536], ["Si", 0.9999, 0.8327, 0.0534], ["Si", 0.9984, 0.3327, 0.0537], ["C", 0.1667, 0.5, 0.0678], ["C", 0.3333, 0.8333, 0.0678], ["C", 0.1667, 1.0, 0.0678], ["C", 0.3333, 0.3333, 0.0678], ["C", 0.5, 0.6667, 0.0678], ["C", 0.5, 0.1667, 0.0678], ["C", 0.6667, 0.5, 0.0678], ["C", 0.8333, 0.8333, 0.0678], ["C", 0.6667, 1.0, 0.0678], ["C", 0.8333, 0.3333, 0.0678], ["C", 0.0, 0.6667, 0.0678], ["C", 0.0, 0.1667, 0.0678], ["Si", 0.1667, 0.5, 0.1086], ["Si", 0.3333, 0.8333, 0.1086], ["Si", 0.1667, 1.0, 0.1086], ["Si", 0.3333, 0.3333, 0.1086], ["Si", 0.5, 0.6667, 0.1086], ["Si", 0.5, 0.1667, 0.1086], ["Si", 0.6667, 0.5, 0.1086], ["Si", 0.8333, 0.8333, 0.1086], ["Si", 0.6667, 1.0, 0.1086], ["Si", 0.8333, 0.3333, 0.1086], ["Si", 0.0, 0.6667, 0.1086], ["Si", 0.0, 0.1667, 0.1086], ["C", 0.1667, 0.6667, 0.1222], ["C", 0.3333, 0.0, 0.1222], ["C", 0.1667, 0.1667, 0.1222], ["C", 0.3333, 0.5, 0.1222], ["C", 0.5, 0.8333, 0.1222], ["C", 0.5, 0.3333, 0.1222], ["C", 0.6667, 0.6667, 0.1222], ["C", 0.8333, 0.0, 0.1222], ["C", 0.6667, 0.1667, 0.1222], ["C", 0.8333, 0.5, 0.1222], ["C", 0.0, 0.8333, 0.1222], ["C", 0.0, 0.3333, 0.1222], ["Si", 0.1667, 0.6667, 0.1629], ["Si", 0.3333, 0.0, 0.1629], ["Si", 0.1667, 0.1667, 0.1629], ["Si", 0.3333, 0.5, 0.1629], ["Si", 0.5, 0.8333, 0.1629], ["Si", 0.5, 0.3333, 0.1629], ["Si", 0.6667, 0.6667, 0.1629], ["Si", 0.8333, 0.0, 0.1629], ["Si", 0.6667, 0.1667, 0.1629], ["Si", 0.8333, 0.5, 0.1629], ["Si", 0.0, 0.8333, 0.1629], ["Si", 0.0, 0.3333, 0.1629], ["C", 1.0, 0.5, 0.1763], ["C", 0.1667, 0.8333, 0.1763], ["C", 0.0, 0.0, 0.1763], ["C", 0.1667, 0.3333, 0.1763], ["C", 0.3333, 0.6667, 0.1763], ["C", 0.3333, 0.1667, 0.1763], ["C", 0.5, 0.5, 0.1763], ["C", 0.6667, 0.8333, 0.1763], ["C", 0.5, 1.0, 0.1763], ["C", 0.6667, 0.3333, 0.1763], ["C", 0.8333, 0.6667, 0.1763], ["C", 0.8333, 0.1667, 0.1763], ["Si", 1.0, 0.5, 0.2172], ["Si", 0.1667, 0.8333, 0.2172], ["Si", 0.0, 0.0, 0.2172], ["Si", 0.1667, 0.3333, 0.2172], ["Si", 0.3333, 0.6667, 0.2172], ["Si", 0.3333, 0.1667, 0.2172], ["Si", 0.5, 0.5, 0.2172], ["Si", 0.6667, 0.8333, 0.2172], ["Si", 0.5, 1.0, 0.2172], ["Si", 0.6667, 0.3333, 0.2172], ["Si", 0.8333, 0.6667, 0.2172], ["Si", 0.8333, 0.1667, 0.2172], ["C", 0.1667, 0.6667, 0.2308], ["C", 0.3333, 0.0, 0.2308], ["C", 0.1667, 0.1667, 0.2308], ["C", 0.3333, 0.5, 0.2308], ["C", 0.5, 0.8333, 0.2308], ["C", 0.5, 0.3333, 0.2308], ["C", 0.6667, 0.6667, 0.2308], ["C", 0.8333, 0.0, 0.2308], ["C", 0.6667, 0.1667, 0.2308], ["C", 0.8333, 0.5, 0.2308], ["C", 0.0, 0.8333, 0.2308], ["C", 0.0, 0.3333, 0.2308], ["H", 0.1667, 0.6667, 0.2539], ["H", 0.3333, 0.0, 0.2539], ["H", 0.1667, 0.1667, 0.2539], ["H", 0.3333, 0.5, 0.2539], ["H", 0.5, 0.8333, 0.2539], ["H", 0.5, 0.3333, 0.2539], ["H", 0.6667, 0.6667, 0.2539], ["H", 0.8333, 0.0, 0.2539], ["H", 0.6667, 0.1667, 0.2539], ["H", 0.8333, 0.5, 0.2539], ["H", 0.0, 0.8333, 0.2539], ["H", 0.0, 0.3333, 0.2539], ["La", 0.6314, 0.5368, 0.6587], ["La", 0.8699, 0.1491, 0.8667], ["O", 0.7781, 0.4603, 0.6944], ["O", 0.1885, 0.0245, 0.6842], ["O", 0.3251, 0.1795, 0.9632], ["La", 0.2376, 0.6254, 0.6462], ["O", 0.6956, 0.935, 0.7097], ["O", 0.4602, 0.8857, 0.8076], ["La", 0.8923, 0.1589, 0.7313], ["La", 0.835, 0.3284, 0.6581], ["N", 0.2088, 0.8332, 0.6304], ["La", 0.5318, 0.477, 0.8019], ["La", 0.3837, 0.0429, 0.7978], ["O", 0.5047, 0.7142, 0.7489], ["O", 0.6337, 0.7935, 0.6253], ["O", 0.6484, 0.3317, 0.9639], ["La", 0.0181, 0.6325, 0.8615], ["O", 0.8314, 0.1639, 0.6255], ["La", 0.2876, 0.4348, 0.8619], ["O", 0.377, 0.0646, 0.7465], ["La", 0.1463, 0.0231, 0.7352], ["La", 0.0085, 0.8113, 0.6561], ["O", 0.797, 0.6394, 0.9651], ["O", 0.6792, 0.1565, 0.8969], ["La", 0.8193, 0.355, 0.9303], ["La", 0.7952, 0.3395, 0.7907], ["O", 0.2601, 0.9131, 0.841], ["O", 0.2378, 0.625, 0.8689], ["O", 0.6501, 0.3254, 0.628], ["O", 0.1755, 0.3713, 0.6253], ["La", 0.3448, 0.0112, 0.9318], ["O", 0.564, 0.2629, 0.8194], ["O", 0.666, 0.8126, 0.9667], ["O", 0.3671, 0.6586, 0.9654], ["La", 0.943, 0.7752, 0.7952], ["O", 0.8188, 0.6549, 0.6258], ["La", 0.6564, 0.9512, 0.9299], ["La", 0.7221, 0.7455, 0.7298], ["La", 0.5778, 0.3108, 0.8695], ["O", 0.4203, 0.8454, 0.9115], ["O", 0.1484, 0.023, 0.7938], ["La", 0.096, 0.2156, 0.795], ["O", 0.1617, 0.8319, 0.9625], ["N", 0.0046, 0.5101, 0.63], ["O", 0.9387, 0.0129, 0.9002], ["La", 0.4947, 0.9268, 0.7286], ["O", 0.9437, 0.1944, 0.6825], ["O", 0.5692, 0.1229, 0.6937], ["O", 0.4905, 0.4688, 0.7051], ["O", 0.184, 0.3641, 0.9671], ["La", 0.1419, 0.0123, 0.8647], ["La", 0.5291, 0.5605, 0.9449], ["N", 0.527, 0.4872, 0.853], ["O", 0.1029, 0.2021, 0.8496], ["La", 0.7548, 0.9614, 0.6584], ["N", 0.2121, 0.6178, 0.6972], ["O", 0.3519, 0.166, 0.8925], ["O", 0.6739, 0.7246, 0.9136], ["O", 0.673, 0.9142, 0.853], ["O", 0.7083, 0.7197, 0.8065], ["La", 0.992, 0.5752, 0.7223], ["La", 0.714, 0.7216, 0.8636], ["O", 0.7878, 0.7638, 0.6819], ["O", 0.117, 0.8302, 0.9015], ["O", 0.8617, 0.1781, 0.8149], ["La", 0.2168, 0.6083, 0.9265], ["O", 0.5273, 0.9882, 0.6258], ["O", 0.0182, 0.3484, 0.9042], ["O", 0.9576, 0.3924, 0.7518], ["La", 0.4236, 0.8569, 0.8595], ["La", 0.6841, 0.9312, 0.797], ["O", 0.0078, 0.5079, 0.9628], ["O", 0.6663, 0.1009, 0.7611], ["O", 0.9451, 0.7984, 0.8471], ["O", 0.2978, 0.4205, 0.8082], ["O", 0.6766, 0.4467, 0.7629], ["La", 0.5651, 0.305, 0.7235], ["O", 0.4727, 0.4945, 0.6248], ["O", 0.3257, 0.1809, 0.6268], ["La", 0.9322, 0.8114, 0.9316], ["O", 0.8737, 0.9583, 0.7609], ["N", 0.1571, 0.2462, 0.7425], ["La", 0.1153, 0.2189, 0.9303], ["O", 0.5115, 0.9982, 0.9642], ["O", 0.9307, 0.5609, 0.8151], ["La", 0.1505, 0.2043, 0.6586], ["O", 0.3356, 0.4752, 0.9143], ["La", 0.403, 0.0568, 0.6542], ["O", 0.9818, 0.7637, 0.7438], ["N", 0.99, 0.998, 0.632], ["O", 0.0046, 0.0072, 0.9636], ["O", 0.806, 0.5039, 0.89], ["La", 0.3071, 0.4963, 0.7286], ["O", 0.8343, 0.1661, 0.9621]]}, "definitions": "The barrier for holes is the channel's valence edge less the insulator's, and that for electrons is the insulator's conduction edge less the channel's. By our own rule, the glass's valence edge passes over one filled level for every 20 anions, which in oxides usually puts it 0.2 to 0.7 eV under the highest, and with nitrogen can put it further. Its conduction edge passes over up to as many empty levels that are spread over fewer than ten atoms.", "run_times": ["r²SCAN and HSE06 on the channel's crystal (8 atoms): 8 s on 16 vCPUs (Intel Xeon).", "melt, quench and vibrations of the glass with PET-MAD, 6 runs (90 atoms): 1,530 to 3,086 s each on 4 vCPUs (AMD EPYC).", "r²SCAN relaxation of the glass in the DFT code, 6 runs (90 atoms): 169 to 448 s each on 16 vCPUs (AMD EPYC, Intel Xeon).", "levels of the glass in the DFT code, once with HSE06 and twice with dielectric-dependent PBE0, 6 runs (90 atoms): 265 to 980 s each on 16 vCPUs (AMD EPYC, Intel Xeon).", "melt and quench of the insulator on the channel with PET-MAD, 10 runs (262 atoms): 1,226 to 5,669 s each on 16 vCPUs (AMD EPYC, Intel Xeon).", "r²SCAN relaxation of the stack in the DFT code, 10 runs (358 atoms): 245 to 482 s each on 16 vCPUs (AMD EPYC, Intel Xeon)."]}